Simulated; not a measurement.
{"formula": "Ca2NiTeO6", "space_group": "P2_1/c", "property": "altermagnetism and spin splitting", "method": {"name": "r²SCAN+U (U = 2.4 eV on Ni)", "program": "dft", "known_error": "Its classing of a given order agreed with a second analysis for all 137 antiferromagnets in our tests, so it is as sure as the calculated order and structure."}, "notes": ["The values leave out spin–orbit coupling.", "The remaining notes are on the crystal's structure and ground state.", "In our tests on oxides of divalent Mn or Ni, the gap in r²SCAN with a U was mostly too narrow, by up to 1.8 eV.", "r²SCAN+U can choose the wrong magnetic order, or give one to a crystal that really has none."], "caution": "Some of these results are doubtful; see the notes after them.", "structure": {"cell": {"a": 5.419, "b": 5.567, "c": 9.386, "beta": 124.83}, "sites": [["Ca", "4e", 0.2349, 0.0532, 0.7483], ["Ni", "2a", 0, 0, 0], ["Te", "2d", 0.5, 0, 0.5], ["O", "4e", 0.1667, 0.1936, 0.4546], ["O", "4e", 0.2595, 0.7154, 0.4491], ["O", "4e", 0.353, 0.0306, 0.2595]], "relaxed_in": "r²SCAN+U (U = 2.4 eV on Ni)", "starting_structure": "a calculated one from the Alexandria database"}, "values": {"is_altermagnet": false, "largest_spin_moment_within_a_sphere_μB": 1.71, "best_other_order_less_best_altermagnet_meV_per_magnetic_atom": -0.3}, "ground_state": {"method": "r²SCAN+U", "program": "dft", "energy_above_hull_meV_per_atom": 0, "magnetic_order": "antiferromagnetic"}, "notes_on_the_results": {"notes": ["In the calculated order, spins are opposed in all of the Ni–Ni pairs at 5.42 Å and in half at 5.46 Å. The real crystal's pattern can be another.", "It isn't an altermagnet, since a translation takes one spin's atoms to the other's, which makes the two spins' bands the same at every k-point. Of the orders that were searched, the best altermagnet lies within 0.5 meV per Ni of it, which is too close to rank. That compares the best order of each sort on the structure and k-points of the search's rougher runs, and so leaves out what each gains by relaxing. The two oppose about the same shares of the near pairs of spins, so a list of orders by those shares may show them as one."]}}